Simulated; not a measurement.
{"formula": "Ca5CdPb3", "space_group": "P6_3/mcm", "property": "Bader charges", "method": {"name": "r²SCAN, with Bader's analysis of the density", "program": "our DFT code", "known_error": "In our tests on over 100 crystals, our DFT code's and VASP's mean charges of an element differed by 0.01 e in the median, and by about 0.3 e at most, in perchlorates, where our DFT code's match a calculation with all the electrons."}, "notes": ["A Bader charge is not an oxidation state: in a salt it's usually smaller, and in an alloy it also counts how the atoms share the space.", "Our own script averages the atoms' charges, and gives any maximum of the density on a bond between two like atoms of a non-metal or metalloid to those atoms.", "Electrons between the atoms, as in an electride, count as an atom's unless the density has a maximum there.", "The values leave out spin–orbit coupling."], "structure": {"cell": {"a": 9.53, "c": 6.914}, "sites": [["Ca", "4d", "1/3", "2/3", 0], ["Ca", "6g", 0.2844, 0, 0.25], ["Cd", "2b", 0, 0, 0], ["Pb", "6g", 0.6231, 0, 0.25]], "relaxed_in": "r²SCAN", "starting_structure": "a calculated one from the Materials Cloud three-dimensional crystals database, as copied in the data set Massive Atomic Diversity"}, "values": {"mean_charges_e": {"Ca": 1.32, "Cd": -0.71, "Pb": -1.97}, "mean_basin_volumes_Å3": {"Ca": 16.1, "Cd": 34.0, "Pb": 52.4}}, "ground_state": {"method": "r²SCAN", "program": "our DFT code", "energy_above_hull_meV_per_atom": 38, "magnetic_order": "none"}, "run_times": {"this_property": ["Our DFT code, r²SCAN single point with Bader charges (18 atoms, 189 k-points): 41 s on 4 vCPUs (AMD EPYC)."]}}